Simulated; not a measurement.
{"formula": "Ag2CuCl2F", "space_group": "Cmc2_1", "property": "spin–orbit splittings at the band edges", "method": {"name": "r²SCAN with spin–orbit coupling", "program": "dft", "known_error": "In our tests on 11 semiconductors with no atom heavier than tellurium, r²SCAN's split-off energies were typically 5% under the measured ones (in Carrier and Wei, arXiv:cond-mat/0403409), while its gaps are usually too narrow, and its spin splittings have had only one test against measurement (Sakano et al., arXiv:1205.3005)."}, "notes": ["The bands, and so the gap, were made self-consistent with spin–orbit coupling, with no atom moved.", "Coordinates of k are in the reciprocal axes of the conventional cell.", "The remaining notes are on the crystal's structure and ground state.", "r²SCAN binds monovalent Cu in halides too weakly against divalent Cu and the metal, by 0.3 to 0.5 eV for each Cu atom in our tests against measurement. So it makes the real CuCl, CuBr and CuI unstable, and halides with less Cu too stable.", "r²SCAN+rVV10 puts Cu's and Ag's filled d levels too high, so such a compound's gap is typically 1 to 2 eV too narrow, and can close."], "caution": "The crystal's structure or ground state is in some doubt; see the notes after the results.", "structure": {"cell": {"a": 13, "b": 5.941, "c": 5.546}, "sites": [["Ag", "8b", 0.1101, 0.1153, 0], ["Cu", "4a", 0, 0.2953, 0.4223], ["Cl", "8b", 0.1701, 0.2881, 0.4103], ["F", "4a", 0, 0.363, 0.8064]], "relaxed_in": "r²SCAN+rVV10", "starting_structure": "a calculated one from the Alexandria database"}, "values": {"r²SCAN_gap_without_the_coupling_eV": 1.09, "r²SCAN_gap_with_the_coupling_eV": 1.08, "valence_top_at": "near k = (0.42, 0, 0)", "conduction_bottom_at": "Γ", "valence_spin_splitting_meV": 10, "conduction_spin_splitting_meV": 0, "conduction_spin_splitting_coefficient_α_eV_Å": "under 0.05"}, "ground_state": {"method": "r²SCAN+rVV10", "program": "dft", "energy_above_hull_meV_per_atom": 97, "magnetic_order": "none"}, "notes_on_the_results": {"notes": ["Without the coupling, neither edge is a threefold level that lies clear of the other bands, so no split-off energy is given.", "Spins at the valence edge: the band's two branches lie 9.8 meV apart. The edge is a valley away from the k-points at which time reversal makes them meet, so it has no linear coefficient.", "Spins at the conduction edge: the band's two branches lie within 1 meV of each other. Near Γ they have no splitting that is linear in k, or one with a coefficient under 0.05 eV Å. The fit gives about 0.012, which is too small to be resolved here.", "The remaining notes are on the crystal's structure and ground state.", "The crystal's strongest bonds, judged by their lengths, formed layers before its relaxation, and now form a three-dimensional network."]}, "run_times": {"this_property": ["r²SCAN single point, 2 runs (12 atoms): 16 s (48 k-points) and 29 s (200 k-points) on 4 vCPUs (Intel Xeon).", "r²SCAN single point with band energies, 2 runs (12 atoms, 48 k-points): 14 s (bands at 12 k-points) and 31 s (bands at 58 k-points) on 4 vCPUs (Intel Xeon).", "r²SCAN+SOC single point with band energies (12 atoms, 48 k-points, with a search for the band edges over many further k-points): 50 s on 16 vCPUs (Intel Xeon).", "Together these used 19 vCPU-minutes."]}}